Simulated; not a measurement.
{"formula": "Cs", "space_group": "Im-3m", "property": "the elastic constants, and the bulk, shear and Young's moduli, in a hybrid", "method": {"name": "small strains in a hybrid, starting from the crystal as relaxed in r²SCAN0", "program": "dft", "run_in": "r²SCAN0", "as_run": ["The DFT code strained the relaxed crystal in r²SCAN0. Its stresses are corrected for a coarse k-mesh by runs of r²SCAN. r²SCAN has next to no gap there, so that correction is rough. With unscreened exchange a metal's shear constants may be further off."], "by_quantity": ["elastic constant C₁₁, elastic constant C₁₂, elastic constant C₁₃, elastic constant C₃₃, elastic constant C₄₄, elastic constant C₆₆: r²SCAN0; from a calculation that gave no moduli"], "in_general": "The crystal is strained slightly along each independent direction, in the hybrid that relaxed it and its own magnetic order. Each cell's atoms are relaxed on a coarse k-mesh, and r²SCAN's change of stress on a fine one corrects for that, except in a magnetic or correlated insulator, or where a strain nearly closes r²SCAN's gap. The moduli are Hill's means at 0 K. The DFT code relaxes the crystal and each strained cell's atoms, and gives the stresses. Our own scripts combine them and fit the constants.", "caveats": ["Those differ slightly, which adds to the error of any difference between the runs, and can by itself fail a check."]}, "caution": "Some of these results are doubtful; see the notes after them.", "structure": {"cell": {"a": 6.296}, "sites": [["Cs", "2a", 0, 0, 0]], "relaxed_in": "r²SCAN0", "starting_structure": "a measured one from the Crystallography Open Database"}, "values": {"bulk_modulus_in_GPa": null, "shear_modulus_in_GPa": null, "Young's_modulus_in_GPa": null}, "notes_on_the_results": {"notes": ["The DFT code strained the relaxed crystal in r²SCAN0. Its stresses are corrected for a coarse k-mesh by runs of r²SCAN. r²SCAN has next to no gap there, so that correction is rough. With unscreened exchange a metal's shear constants may be further off.", "Elastic constants in GPa (atoms relaxed under strains of about 2%): C₁₁ = 1.7, C₁₂ = 2.1, C₄₄ = 1.4.", "No moduli are given, since a strain in the proportions ε₁ = ε₂ = −0.5, ε₃ = 1 costs too little to tell whether the crystal is mechanically stable.", "With 512 k-points on the coarse mesh in place of 343, it isn't clearly stable either."], "on_the_method": {"caveats": ["With 512 k-points on the coarse mesh in place of 343, it isn't clearly stable either."]}}, "run_times": {"this_calculation": ["r²SCAN relaxation in a fixed cell for the elastic constants (1 atom, 15×15×15 k-mesh, 1 step): 5 s on 4 vCPUs (AMD EPYC).", "r²SCAN relaxation in a fixed cell for the elastic constants, 2 runs (1 atom, 15×15×15 k-mesh, 1 step): 5 to 12 s each on 16 vCPUs.", "r²SCAN0 relaxation in a fixed cell for the elastic constants, 2 runs (1 atom, 7×7×7 k-mesh, 1 step): 46 to 49 s each on 16 vCPUs (AMD EPYC).", "r²SCAN single point for the elastic constants, 4 runs (1 atom): from 4 s (7×7×7 k-mesh) to 5 s (8×8×8 k-mesh) on 4 vCPUs (AMD EPYC), summing to 18 s.", "r²SCAN single point for the elastic constants, 2 runs (1 atom, 15×15×15 k-mesh): 8 s each on 4 vCPUs (AMD EPYC).", "r²SCAN0 single point for the elastic constants, 2 runs (1 atom, 8×8×8 k-mesh): 33 to 55 s each on 16 vCPUs (AMD EPYC).", "Together these used 56 vCPU-minutes."]}}